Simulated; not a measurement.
{"formula": "Zr3NbSb", "space_group": "C2/m", "property": "Bader charges", "method": {"name": "r²SCAN, with Bader's analysis of the density", "program": "our DFT code", "known_error": "In our tests on over 100 crystals, our DFT code's and VASP's mean charges of an element differed by 0.01 e in the median, and by about 0.3 e at most, in perchlorates, where our DFT code's match a calculation with all the electrons."}, "notes": ["Sites are numbered by element in the order of the structure's list, and are given only where an element's atoms differ by 0.05 e or more.", "A Bader charge is not an oxidation state: in a salt it's usually smaller, and in an alloy it also counts how the atoms share the space.", "Our own script averages the atoms' charges, and gives any maximum of the density on a bond between two like atoms of a non-metal or metalloid to those atoms.", "Electrons between the atoms, as in an electride, count as an atom's unless the density has a maximum there.", "The values leave out spin–orbit coupling."], "values": {"mean_charges_e": {"Zr": 0.67, "Nb": -0.57, "Sb": -1.42}, "charges_of_unlike_sites_e": {"Zr1": 0.78, "Zr2": 0.65, "Zr3": 0.56}, "mean_basin_volumes_Å3": {"Zr": 18.9, "Nb": 23.3, "Sb": 28.3}}, "structure": {"cell": {"a": 16.406, "b": 3.66, "c": 7.409, "beta": 103.11}, "sites": [["Zr", "4i", 0.0975, 0, 0.0404], ["Zr", "4i", 0.0979, 0, 0.5564], ["Zr", "4i", 0.295, 0, 0.6628], ["Nb", "4i", 0.2998, 0, 0.135], ["Sb", "4i", 0.4963, 0, 0.7479]], "relaxed_in": "r²SCAN", "starting_structure": "a calculated one from the Alexandria database"}, "ground_state": {"method": "r²SCAN", "program": "our DFT code", "energy_above_hull_meV_per_atom": 111, "magnetic_order": "none"}, "run_times": {"this_property": ["Our DFT code, r²SCAN single point with Bader charges (10 atoms, 450 k-points): 16 s on 16 vCPUs (AMD EPYC)."]}}